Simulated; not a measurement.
{"formula": "FeCoSi2", "space_group": "Cm", "property": "orbital make-up of the electronic states", "method": {"name": "r²SCAN, with Löwdin's projections of the states", "program": "our DFT code", "known_error": "In our tests on 61 crystals, our DFT code and VASP agreed within 0.05 eV on a centre and 1 point on a share nine times in ten, but another choice of orbitals often changes a share by 10 to 60% of itself, and typically moves a centre by 0.1 eV, or by 0.3 for an early metal's d and 0.7 for a metal's p."}, "notes": ["Our DFT code projects the states on free atoms' orbitals, made orthogonal by Löwdin's method, and our own script averages over energy, so counts and shares are approximate.", "A shell's centre is the mean energy of the middle 80% of its filled states, over all its element's atoms, and its marks are the means around their 10% and 90% points. Its count includes its share of the bonds, so a formally empty shell has one too.", "Energies are from the Fermi level, and states are counted down to −12 eV, or −17 for Si 3p. A shell may have gaps between its marks, so its centre is a mean and needn't be a level. Weight in a distant band can pull a mark far out, and the centre too.", "Densities of states are of both spins, and are converged to about 5%, except beside narrow peaks and in dips. Those at the Fermi level are averaged over about 0.1 eV, so beside a steep edge they take in its tail.", "The rest of the states lies in shells that aren't named, such as most elements' outer s, or in no orbital, as between the atoms. Most metals' empty p shells aren't projected on, so their neighbours' counts and shares take in part of that weight.", "The remaining notes are on the crystal's structure and ground state.", "r²SCAN puts the magnetic metals Cr, Fe and Co too low in energy beside many of their compounds, so one that has been made can seem unstable, most of all where that element is among its competing phases.", "r²SCAN can give a metal moments that are too large, or that the real one lacks, and can choose the wrong order."], "structure": {"cell": {"a": 8.264, "b": 2.699, "c": 3.936, "beta": 105.35}, "sites": [["Fe", "2a", 0, 0, 0], ["Co", "2a", 0.2339, 0, 0.6085], ["Si", "2a", 0.4937, 0, 0.4899], ["Si", "2a", 0.7382, 0, 0.1138]], "relaxed_in": "r²SCAN", "starting_structure": "a calculated one from the Alexandria database"}, "values": {"filled_shells": {"Fe 3d": {"electrons_per_atom": 7.2, "centre_eV": -2.04, "lower_mark_eV": -4.8, "upper_mark_eV": -0.6}, "Co 3d": {"electrons_per_atom": 8.0, "centre_eV": -2.38, "lower_mark_eV": -4.8, "upper_mark_eV": -0.9}, "Si 3p": {"electrons_per_atom": 2.8, "centre_eV": -5.4, "lower_mark_eV": -10.3, "upper_mark_eV": -1.8}}, "states_at_the_fermi_level_per_eV_per_atom": 0.4, "mean_states_per_eV_per_atom_in_ranges_from_the_fermi_level": {"−1.5 to 0 eV": 0.93, "−0.3 to 0 eV": 0.33, "0 to 0.3 eV": 0.32, "0 to 1.5 eV": 0.39}, "shares_at_the_fermi_level_percent": {"Fe 3d": 53, "Co 3d": 30, "Si 3p": 9, "the rest": 7}, "states_at_the_fermi_level_per_eV_per_atom_of_its_element": {"Fe 3d": 0.84, "Co 3d": 0.48, "Si 3p": 0.074}}, "ground_state": {"method": "r²SCAN", "program": "our DFT code", "energy_above_hull_meV_per_atom": 103, "magnetic_order": "antiferromagnetic"}, "notes_on_the_results": {"notes": ["Within 1.5 eV of the Fermi level the density of states, per eV and atom and averaged over about 0.1 eV, is highest (1.38) at −1.10 eV. Within 1.5 eV of the Fermi level it is lowest (0.26) at +0.30 eV.", "The remaining notes are on the crystal's structure and ground state.", "The crystal lies 103 meV per atom above another structure of this formula, one from the Materials Project in space group P2_1."]}, "run_times": {"this_property": ["Our DFT code, r²SCAN single point with density of states (8 atoms, 14×14×14 k-mesh, 26×26×26 k-mesh for the density of states, spin-polarised): 3.8 min on 16 vCPUs (AMD EPYC)."]}}